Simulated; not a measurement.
{"subject": "Segregation of Cu in place of Rh to the Σ3 (111)[1-10] symmetric tilt boundary of RhAl (CsCl type)", "series": ["Guests in place of Rh at the Σ3 (111)[1-10] symmetric tilt boundary of RhAl (CsCl type), in which the guest changes", "Cu in place of Rh at the grain boundaries of RhAl (CsCl type), in which the boundary changes"], "method": "Plane-wave PAW r²SCAN, at a cutoff of 450 eV, with no spin–orbit coupling, zero-point energy or entropy. The periodic cell has 112 sites and one guest for every 0.61 nm² of the boundary, 8.4 Å from its images. Its size is fixed, and its second boundary, whose atoms are held, is 12.4 Å away. The learned potential PET-MAD proposed forms at the boundary from 24 starts. r²SCAN relaxed 3 of those forms, mostly the likeliest to be lowest. The perfect crystal, in a cell of 128 sites, was searched likewise. Throughout, the perfect crystal included, the guest replaces one Rh atom. It may prefer another sort of site, which isn't compared here. A guest beside a vacancy wasn't tried, and a large one may lie lower there. Relaxations ran to 0.015 eV/Å, looser than the program's default, on 6 k-points with a Gaussian smearing of 0.25 eV. Each energy is a single point on 39 k-points, at a smearing of 0.15 eV, with a search for lower electronic states, extrapolated to no smearing. In those the program solves a few k-points and interpolates to the rest, which isn't its default, and the search's trials take a coarser mesh. The other cells' meshes are about as dense. The other methods are such single points on r²SCAN's lowest structures, scaled to their own volume of RhAl: PBEsol (360 eV, lengths × 0.9977) and RPBE (360 eV, lengths × 1.0142). Neighbours are an element's atoms up to 1.25 times as far as its nearest. A Bader charge is left out where the program warned that the basins are ill-defined. A segregation energy is a form's energy less that of the guest's lowest form in the perfect crystal, so a negative one means that the boundary binds it. Whether the guest would dissolve or precipitate isn't tested.", "known_errors": "In our tests on 6 cases in conducting compounds, twice the area moved the lowest segregation energy by 0.03 eV on average (3% of the mean size, and at most 0.05 eV), and the change in the work of separation by 0.02 eV on average (2% of the mean size, and at most 0.03 eV). Harder searches on other potentials found a form over 0.05 eV lower, in the bulk or at the boundary, in 1 of 20 random cases, and on the faces in 1 of 20. The wider cells were of NiAl, RuAl and TiN, the searches were in those, ZrN and TaN, and neither had a silicide or an antisite.", "lab_check": "Too few measurements could be compared to pass or fail our segregation energies in conducting compounds. Against the only one, a loosely measured free energy in NiAl, r²SCAN bound the guest too strongly, by 438% of the measured size.", "clean_boundary": {"method": "r²SCAN", "crystal": "CsCl type", "sigma": 3, "disorientation_deg": 60.0, "energy_J_m2": 1.667, "excess_volume_A": 0.4, "work_of_separation_J_m2": 3.26, "roomiest_hole_radius_A": 2.08, "roomiest_hole_radius_in_the_bulk_A": 1.67, "repeat_in_coincidence_cells": 1, "found_by": "A search of 989 trials on interatomic potentials, ranked by the learned PET-MAD, varied the grains' slide, the boundary's number of atoms and its repeat, at the crystal's composition. r²SCAN relaxed the lowest candidates, and this is the lowest of those that ended soundly, or the simplest that ties with it."}, "in_the_perfect_crystal": [{"form": "in place of Rh", "r²SCAN": {"site_without_the_guest": {"neighbours": "8 Al at a mean 2.58 Å and 6 Rh at a mean 2.98 Å", "Voronoi_volume_A3": 13.2}, "guest_to_neighbours_A": {"Al": [2.56, 2.56, 2.56, 2.56, 2.56, 2.56, 2.56, 2.56], "Rh": [2.98, 2.98, 2.98, 2.98, 2.98, 2.98]}, "guest_Voronoi_volume_A3": 13.0, "largest_move_of_the_host_A": 0.02, "guest_Bader_charge_e": -0.9}}], "at_the_boundary": [{"form": "in place of Rh, 0.7 Å from the plane (the tightest site)", "such_places_per_nm2": 13.02, "r²SCAN": {"site_without_the_guest": {"neighbours": "7 Al at a mean 2.54 Å and 6 Rh at a mean 3.05 Å", "Voronoi_volume_A3": 14.4}, "guest_off_that_site_A": 1.25, "guest_to_neighbours_A": {"Al": [2.52, 2.52, 2.52, 3.08, 3.08, 3.09, 3.09, 3.09, 3.09], "Rh": [2.6, 2.6, 2.6, 2.63]}, "guest_Voronoi_volume_A3": 14.7, "largest_move_of_the_host_A": 0.08, "segregation_energy_eV": -0.55}}, {"form": "in place of Rh, on the plane (the roomiest site)", "such_places_per_nm2": 6.51, "r²SCAN": {"site_without_the_guest": {"neighbours": "8 Al at a mean 2.72 Å and 6 Rh at a mean 3.11 Å", "Voronoi_volume_A3": 16.2}, "guest_to_neighbours_A": {"Al": [2.74, 2.74, 2.78, 2.78, 2.78, 2.78, 2.79, 2.79], "Rh": [3.07, 3.07, 3.07, 3.07, 3.07, 3.07]}, "guest_Voronoi_volume_A3": 16.7, "largest_move_of_the_host_A": 0.07, "segregation_energy_eV": -0.29}}], "lowest_form": {"segregation_energy_eV": {"r²SCAN": -0.55, "PBEsol": -0.59, "RPBE": -0.5}, "agreement": "The methods agree on the sign. In r²SCAN, PBEsol and RPBE the boundary binds the guest. They span 0.09 eV, or 15% of the largest."}, "cohesion": {"method": "The cell is parted at a weak cut, though not the weakest, by 13 Å of vacuum, with a dipole correction, and relaxed. The change in the work of separation is the guest's energy on the faces less that in its lowest form at the boundary (Rice and Wang's measure), so a positive one strengthens it and a negative one embrittles it. This is ideal brittle parting, with no plasticity, and it matters only as far as the guest gathers there. r²SCAN relaxed 2 of the potential's forms on the faces.", "lab_check": "Too few measurements could be compared to pass or fail our changes to cohesion in conducting compounds. r²SCAN had the right sign for 0 of 2 guests that mechanical tests find to strengthen NiAl's boundaries, or for 2 of 2 with the guest left where the cut finds it. No other compound was checked.", "doubts": ["Some of these results are doubtful; see the notes after them."], "with_the_guest_in_its_lowest_form_on_or_just_under_either_face": {"form": "in place of Rh, in the outermost plane of a face that ends in Rh", "r²SCAN": {"site_without_the_guest": {"neighbours": "4 Al at a mean 2.48 Å and 3 Rh at a mean 2.91 Å"}, "guest_to_neighbours_A": {"Al": [2.36, 2.54, 2.54, 2.54], "Rh": [2.77, 2.77, 2.77]}, "largest_move_of_the_host_A": 0.1, "guest_Bader_charge_e": -0.64, "change_in_work_function_eV": -0.07, "segregation_energy_eV": -1.71}, "change_in_work_of_separation_eV_per_guest": {"r²SCAN": -1.15, "PBEsol": -1.16, "RPBE": -1.07}, "at_this_coverage": {"r²SCAN": {"J_m2": -0.3, "percent_of_the_clean_work": -9.2}}, "agreement": "The methods agree on the sign. In r²SCAN, PBEsol and RPBE it lowers the work of this parting, which may not be the easiest. They span 0.09 eV, or 8% of the largest."}, "with_the_guest_left_where_that_cut_finds_it": "That cut misses the guest, which stays 1.4 Å under a face.", "notes_on_the_results": {"doubts": ["So its faces are metastable, and the value of a guest that disturbs them is unsure by up to about 0.3 eV."]}}, "structure": {"about": "The lowest form at the boundary, relaxed in r²SCAN, in Å, from the guest outwards. The boundary is normal to z.", "cell": [[8.425, 0.0, 0.0], [4.212, 7.296, 0.0], [0.0, 0.0, 24.867]], "atoms": "Cu 0.00 0.00 0.00; Al 0.00 2.45 -0.57; Al -2.12 -1.23 -0.57; Al 2.13 -1.23 -0.57; Rh 0.00 -2.50 0.73; Rh -2.16 1.25 0.73; Rh 2.16 1.25 0.73; Rh 0.00 0.00 2.63; Al 0.00 2.44 1.89; Al -2.11 -1.22 1.89; Al 2.11 -1.22 1.89; Al -2.04 1.18 -2.00; Al 2.04 1.18 -2.00; Al 0.00 -2.36 -2.00; Al 0.00 0.00 -3.72; Rh -2.12 -1.22 -3.01; Rh 2.12 -1.22 -3.01; Rh 0.00 2.45 -3.01; Al -2.11 1.22 3.41; Al 2.11 1.22 3.41; Al 0.00 -2.43 3.41; Rh 2.11 3.64 -1.26; Rh 4.21 0.01 -1.26; Al 4.21 2.43 -0.54; Rh -4.21 -2.43 0.68; Rh -2.11 3.65 2.63; Rh 2.11 3.65 2.63; Rh -4.21 0.00 2.63; Rh 0.00 2.43 4.36; Rh -2.10 -1.21 4.36; Rh 2.10 -1.21 4.36; Al 0.00 0.00 5.18; Al 4.21 2.43 1.92; Rh 0.00 -2.42 -4.66; Rh -2.10 1.21 -4.66; Rh 2.10 1.21 -4.66; Al -4.21 -2.43 -2.06; Al 4.21 0.00 -3.80; Al 2.11 3.65 -3.80; Rh 4.21 2.43 -2.99; Al -4.21 -2.43 3.40; Al -2.11 -1.21 -5.53; Al 2.11 -1.21 -5.53; Al 0.00 2.44 -5.53; Rh 0.00 0.00 -6.38; Rh -2.11 1.22 6.05; Rh 0.00 -2.43 6.05; Rh 2.11 1.22 6.05; Rh 4.21 2.43 4.38; Al -4.21 0.00 5.17; Al -2.11 -3.65 5.17; Rh -4.21 -2.43 -4.72; Al -2.11 -1.21 6.90; Al 2.11 -1.21 6.91; Al 0.00 2.43 6.90; Al 4.21 2.43 -5.52; Rh 6.31 3.64 -1.26; Al 0.00 -2.43 -7.26; Al -2.10 1.22 -7.26; Al 2.11 1.22 -7.26; Rh 4.21 0.01 -6.40; Rh 2.12 3.65 -6.39; Rh -4.21 -2.43 6.05; Rh 0.00 0.00 7.77; Al 6.32 3.65 -3.80; Rh -2.10 -1.21 -8.07; Rh 2.11 -1.21 -8.07; Rh 0.00 2.44 -8.07; Al 4.21 2.43 6.91; Al -4.21 -2.43 -7.27; Rh -2.11 -3.64 7.76; Rh -4.21 0.00 7.76; Al -6.32 -3.65 5.17; Al 0.00 -2.43 8.65; Al -2.11 1.22 8.65; Al 2.11 1.22 8.65; Al 0.00 0.01 -9.03; Rh 4.21 2.44 -8.07; Rh 6.31 3.65 -6.39; Rh -2.10 -1.21 9.44; Rh 2.11 -1.21 9.45; Rh 0.00 2.44 9.44; Al -4.21 -2.43 8.64; Al -2.10 -3.64 -9.03; Al 2.11 -3.64 -9.03; Al 4.21 0.01 -9.03; Rh 0.00 -2.43 -9.81; Rh -2.10 1.22 -9.81; Rh 2.11 1.22 -9.81; Al 0.00 0.01 10.42; Rh 4.21 2.44 9.45; Rh -6.32 -3.64 7.76; Al -2.10 -1.21 -10.52; Al 2.11 -1.21 -10.52; Al 0.00 2.44 -10.52; Rh -4.21 -2.43 -9.81; Al -2.11 -3.64 10.41; Al 2.11 -3.64 10.41; Al 4.21 0.00 10.41; Rh 0.00 -2.43 11.19; Rh -2.10 1.22 11.19; Rh 2.11 1.22 11.19; Al 4.21 2.44 -10.52; Rh 0.00 0.01 -11.74; Al -2.10 -1.21 11.90; Al 2.11 -1.21 11.90; Al 0.00 2.44 11.90; Rh -4.21 -2.43 11.19; Rh -2.11 -3.64 -11.74; Rh 2.11 -3.64 -11.74; Rh 4.21 0.01 -11.74; Al 4.21 2.44 11.90"}, "run_times": ["relaxations with the learned potential PET-MAD, which propose the guest's sites, 3 runs (112 to 128 atoms): 41 to 92 s each on 16 vCPUs (AMD EPYC).", "r²SCAN relaxation, 11 runs (112 to 128 atoms): 94 to 422 s each on 8 vCPUs (AMD EPYC).", "r²SCAN single point, with a search for lower electronic states, in the DFT code (128 atoms): 32 s on one H100.", "r²SCAN single point, with a search for lower electronic states, in the DFT code (128 atoms): 276 s on 16 vCPUs (AMD EPYC).", "PBEsol stresses of the perfect crystal, for its lattice, in the DFT code (2 atoms): 10 s on 16 vCPUs (AMD EPYC).", "PBEsol single point, with a search for lower electronic states, in the DFT code (128 atoms): 73 s on 16 vCPUs (AMD EPYC).", "PBEsol single point, with a search for lower electronic states, in the DFT code (128 atoms): 21 s on one H100.", "RPBE stresses of the perfect crystal, for its lattice, in the DFT code (2 atoms): 8 s on 16 vCPUs (AMD EPYC).", "RPBE single point, with a search for lower electronic states, in the DFT code (128 atoms): 61 s on 16 vCPUs (AMD EPYC).", "RPBE single point, with a search for lower electronic states, in the DFT code (128 atoms): 17 s on one H200.", "r²SCAN single point, with a search for lower electronic states, in the DFT code, 3 runs (112 atoms): 671 to 1,273 s each on 8 vCPUs (AMD EPYC, Intel Xeon).", "PBEsol single point, with a search for lower electronic states, in the DFT code, 5 runs (112 atoms): 294 to 548 s each on 8 vCPUs (AMD EPYC, Intel Xeon).", "RPBE single point, with a search for lower electronic states, in the DFT code, 5 runs (112 atoms): 365 to 572 s each on 8 vCPUs (AMD EPYC, Intel Xeon).", "r²SCAN single point, with a search for lower electronic states, in the DFT code, 3 runs (112 atoms): 37 to 47 s each on one H200."]}